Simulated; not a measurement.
{"formula": "LuAg3Cl6", "space_group": "R-3", "property": "spin–orbit splittings at the band edges", "method": {"name": "r²SCAN with spin–orbit coupling", "program": "dft", "known_error": "In our tests on 11 semiconductors with no atom heavier than tellurium, r²SCAN's split-off energies were typically 5% under the measured ones (in Carrier and Wei, arXiv:cond-mat/0403409), while its gaps are usually too narrow, and its spin splittings have had only one test against measurement (Sakano et al., arXiv:1205.3005)."}, "notes": ["The bands, and so the gap, were made self-consistent with spin–orbit coupling, with no atom moved.", "The crystal has an inversion, which with time reversal keeps every level twofold, so no band's spins are split.", "Coordinates of k are in the reciprocal axes of the conventional cell.", "The remaining notes are on the crystal's structure and ground state.", "r²SCAN+rVV10 puts Cu's and Ag's filled d levels too high, so such a compound's gap is typically 1 to 2 eV too narrow, and can close."], "values": {"r²SCAN_gap_without_the_coupling_eV": 3.37, "r²SCAN_gap_with_the_coupling_eV": 3.32, "valence_top_at": "zone-boundary point k = (0, 0, 1.5)", "conduction_bottom_at": "Γ", "valence_spin_splitting_meV": 0, "valence_spin_splitting_coefficient_α_eV_Å": 0, "conduction_spin_splitting_meV": 0, "conduction_spin_splitting_coefficient_α_eV_Å": 0}, "structure": {"cell": {"a": 6.798, "c": 18.02}, "sites": [["Ag", "3a", 0, 0, 0], ["Ag", "6c", 0, 0, 0.3014], ["Lu", "3b", 0, 0, 0.5], ["Cl", "18f", 0.019, 0.3181, 0.5831]], "relaxed_in": "r²SCAN+rVV10", "starting_structure": "a calculated one from the Alexandria database"}, "ground_state": {"method": "r²SCAN+rVV10", "program": "dft", "energy_above_hull_meV_per_atom": 18, "magnetic_order": "none"}, "notes_on_the_results": {"notes": ["Without the coupling, neither edge is a threefold level that lies clear of the other bands, so no split-off energy is given."]}, "run_times": {"this_property": ["r²SCAN single point, 2 runs (10 atoms): 6 s (50 k-points) and 16 s (196 k-points) on 4 vCPUs (Intel Xeon).", "r²SCAN single point with band energies, 2 runs (10 atoms, 50 k-points): 5 s (bands at 6 k-points) and 13 s (bands at 40 k-points) on 4 vCPUs.", "r²SCAN+SOC single point with band energies (10 atoms, 50 k-points, with a search for the band edges over many further k-points): 12 s on 16 vCPUs (Intel Xeon).", "Together these used 5.9 vCPU-minutes."]}}